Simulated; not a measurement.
{"formula": "RhNb3(PO4)6", "space_group": "R3", "property": "refractive index and optical absorption", "method": {"name": "r²SCAN by independent particles, moved to HSE06's gap, without excitons, local fields, phonons or spin–orbit coupling", "program": "dft", "known_error": "In our tests on 54 crystals with direct gaps over 1.2 eV, it missed the refractive index measured below the gap by 3% on average, while Abbe numbers were about a quarter too high, and absorption near the edge was often only half the measured."}, "notes": ["If this gap lies between the filled and the empty d levels of Rh, excitations within that shell can absorb light far below it.", "The onsets share the error of HSE06's gap. In our tests on 13 compounds of Ru, Rh or Os without moments, to which it gave under 2.3 eV, HSE06's gap was always wider than the measured one, by 0.35 eV on average.", "Coordinates of k are in the reciprocal axes of the conventional cell.", "The remaining notes are on the crystal's structure and ground state.", "In our tests on compounds of Rh, Ir, Pd, Pt or Au with oxygen or a halogen, the gap in r²SCAN was typically 30 to 50% narrower than HSE06's, which may itself be too wide."], "caution": "Some of these results are doubtful; see the notes after them.", "structure": {"cell": {"a": 8.567, "c": 22.302}, "sites": [["Rh", "3a", 0, 0, 0.0021], ["Nb", "3a", 0, 0, 0.217], ["Nb", "3a", 0, 0, 0.4987], ["Nb", "3a", 0, 0, 0.7131], ["P", "9b", 0.0056, 0.2798, 0.1044], ["P", "9b", 0.0082, 0.7183, 0.6076], ["O", "9b", 0.001, 0.8131, 0.2661], ["O", "9b", 0.0073, 0.8185, 0.5504], ["O", "9b", 0.0586, 0.2168, 0.7595], ["O", "9b", 0.0746, 0.2202, 0.0524], ["O", "9b", 0.1466, 0.4786, 0.1162], ["O", "9b", 0.1588, 0.4743, 0.8293], ["O", "9b", 0.1774, 0.7163, 0.3271], ["O", "9b", 0.1909, 0.7384, 0.6143]], "relaxed_in": "r²SCAN", "starting_structure": "a guess, made by putting other elements into another crystal's structure, and relaxing or resizing it with learned potentials"}, "values": {"refractive_index_at_long_wavelengths": 1.83, "electronic_permittivity": 3.35, "refractive_index_at_589_nm": 1.89, "refractive_index_at_589_nm_by_polarisation": {"across c": 1.89, "along c": 1.88}, "birefringence_at_long_wavelengths": 0.007, "birefringence_at_589_nm": 0.008, "abbe_number": 18, "onset_of_direct_absorption_at_1_per_μm_eV": 3.37, "onset_above_band_gap_eV": 0.02, "onset_of_direct_absorption_at_10_per_μm_eV": 3.52, "direct_absorption_at_589_nm_per_μm": 0, "efficiency_of_an_ideal_solar_cell_0.5_μm_thick_by_direct_absorption_percent": 1.9}, "ground_state": {"method": "r²SCAN", "program": "dft", "energy_above_hull_meV_per_atom": 0, "magnetic_order": "none"}, "notes_on_the_results": {"notes": ["Every transition is moved up by 1.35 eV, which makes the least direct gap 3.35 eV, as in HSE06. That is also its band gap.", "The transition across r²SCAN's least direct gap, at the zone-boundary point k = (0, 0.5, 1), is forbidden or nearly so: its Kane energy 2|p|²/m is under 0.01 eV. The first transition at that point whose mean Kane energy is 1 eV or more lies 2.66 eV higher.", "Up to 10 eV, the mean ε₂, smoothed, has peaks of 1.2 at 3.7 eV and 4.4 at 6.2 eV.", "Spin–orbit coupling, which is left out, narrows the least direct gap by 0.12 eV, and may move the onsets by as much."]}, "run_times": {"this_property": ["HSE06 single point with band energies (34 atoms, 25 k-points, bands at 4 k-points): 78 s on 16 vCPUs (AMD EPYC).", "r²SCAN single point with independent-particle optics, 2 runs (34 atoms, 50 k-points): 21 s (1 k-point for the optics, 69 empty bands) and 4.0 min (121 empty bands) on 16 vCPUs (AMD EPYC).", "Together these used 91 vCPU-minutes."]}}